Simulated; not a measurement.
{"formula": "Sn0.625Mn0.375S", "space_group": "Pnma", "property": "random alloy", "of": {"alloy": "Sn1-xMnxS", "x": 0.375}, "method": {"name": "r²SCAN+rVV10 on a special quasirandom cell of 64 atoms, at 0 K and without the entropy of mixing; the gap is HSE06's without spin–orbit coupling, from that cell's highest filled level to its lowest empty one", "program": "The DFT code, and icet 4.0 for the arrangement", "known_error": "In our tests on eight chalcogenides of divalent manganese, HSE06 missed the measured gap by 0.3 eV on average, and was about 1 eV too narrow in the one oxide."}, "notes": ["The gap is that of one small arrangement, whose outermost levels may lie on a few atoms, so it can differ in a larger cell.", "The cell's spins were started in the antiferromagnetic order that was found for MnS. No other start was tried, so a lower state may exist, and a real alloy's spins may be disordered. The mixing energy is taken from each end member's own lowest state, which for SnS has no moments.", "Without a U, r²SCAN's gap in a compound with moments on an open d shell can be several times too narrow, or missing.", "r²SCAN+rVV10 can choose the wrong magnetic order for an end member, or give one to a crystal that really has none.", "The distances are means over each shared site's 6 nearest atoms in the structure that is given, and leave out any bond that the cell has formed since."], "caution": "Some of these results are doubtful; see the notes after them.", "values": {"band_gap_eV": 1.42, "mixing_energy_meV_per_atom": 96.7, "interaction_parameter_eV_per_shared_site": 0.825, "formation_energy_eV_per_atom": -0.638, "net_spin_moment_μB_per_atom": 0.0, "mean_sizes_of_spin_moments_in_atomic_spheres_μB": {"Mn": 4.2}, "density_g_per_cm3": 4.54, "volume_Å3_per_atom": 23.19, "volume_above_vegards_law_percent": 8.5, "mean_lengths_of_the_given_structures_bonds_Å": {"Sn–S": 3.03, "Mn–S": 2.77}}, "structure": {"cell": {"a": 11.413, "b": 3.959, "c": 4.14}, "sites": [[{"Sn": 0.625, "Mn": 0.375}, "4c", 0.1278, 0.25, 0.217], ["S", "4c", 0.3719, 0.25, 0.2624]], "relaxed_in": "r²SCAN+rVV10", "starting_structure": "one between the relaxed SnS and MnS, both begun in the structure of SnS, which is a measured one from the Crystallography Open Database"}, "ground_state": {"method": "r²SCAN+rVV10", "program": "dft", "energy_above_hull_meV_per_atom": 102}, "notes_on_the_results": {"notes": ["The cell didn't keep the structure that is given, since its atoms moved up to 1.2 Å from their sites and it was strained by 8%, so its values are those of a distorted form.", "MnS relaxes far from this structure, into space group Fm-3m, and the mixing energy and Vegard's law are taken from that form.", "Among measured and predicted phases the hull is of SnS (Pnma) and MnS (F-43m), and lies 5 meV per atom below those end members.", "The structure is the supercell's average, in SnS's symmetry, and the atoms lie up to 1.17 Å from its sites. A learned potential took the relaxation's first steps, and DFT finished it.", "The formation energy is relative to antiferromagnetic δ-Mn (lower in r²SCAN+rVV10 than its usual form), grey Sn and orthorhombic S₈.", "The MnS on the hull lies 13 meV per atom below its usual form, which is in space group Fm-3m (COD 9008675)."]}, "run_times": {"this_property": ["r²SCAN+rVV10 single point, 2 runs (8 atoms): 5 s (32 k-points) and 6 s (50 k-points, spin-polarised) on 4 vCPUs.", "r²SCAN+rVV10 relaxation, 2 runs (8 atoms, 9 steps): 12 s (50 k-points) and 20 s (210 k-points) on 4 vCPUs.", "r²SCAN+rVV10 single point with band energies, 4 runs (8 atoms, 50 k-points): from 5 s (bands at 25 k-points) to 9 s (bands at 91 k-points) on 4 vCPUs (AMD EPYC), summing to 25 s.", "r²SCAN+rVV10+SOC single point with band energies (8 atoms, 32 k-points, bands at 15 k-points): 31 s on 4 vCPUs (AMD EPYC 7R43).", "The learned potential PET-OMat, first guess at the structure, which DFT may not use (8 atoms): 9 s on 4 vCPUs (AMD EPYC).", "r²SCAN+rVV10 single point, 13 runs (spin-polarised): from 9 s (8 atoms, 80 k-points) to 19 s (8 atoms, 168 k-points, light settings) on 4 vCPUs (AMD EPYC), summing to 2.9 min.", "r²SCAN+rVV10 single point, 12 runs (spin-polarised): from 6 s (8 atoms, 240 k-points, light settings) to 3.1 min (64 atoms, 36 k-points) on 16 vCPUs (AMD EPYC), summing to 4.7 min.", "r²SCAN+rVV10 relaxation, 8 runs (spin-polarised): from 7 s (8 atoms, 120 k-points, 2 steps) to 1.9 min (64 atoms, 18 k-points, 2 steps) on 16 vCPUs (AMD EPYC), summing to 3.4 min.", "r²SCAN+rVV10 single point with band energies, 3 runs (spin-polarised): from 10 s (4 atoms, 500 k-points, bands at 233 k-points) to 10 min (64 atoms, 36 k-points, bands at 62 k-points) on 16 vCPUs (AMD EPYC), summing to 15 min.", "r²SCAN+rVV10 single point with band energies (4 atoms, 500 k-points, bands at 54 k-points, spin-polarised): 14 s on 4 vCPUs (AMD EPYC).", "The learned potential PET-OMat, relaxations of the shaken end members, with the choice of their supercell (64 atoms): 34 s on 4 vCPUs (AMD EPYC).", "icet and the learned potential PET-OMat, search for a special quasirandom structure, and its relaxation to start DFT from (64 atoms): 1.8 min on 4 vCPUs (AMD EPYC).", "r²SCAN+rVV10 relaxation, unconverged, 2 runs (64 atoms, 18 k-points, spin-polarised): 5.0 min (7 steps) and 5.5 min (6 steps) on 16 vCPUs (AMD EPYC).", "HSE06 single point with band energies (64 atoms, 4 k-points, bands at 1 k-point, spin-polarised): 2.1 min on 32 vCPUs (AMD EPYC).", "PBEsol+U single point (64 atoms, 4 k-points, spin-polarised): 20 s on 16 vCPUs (AMD EPYC).", "HSE06 single point (64 atoms, 4 k-points, spin-polarised): 1.7 min on 32 vCPUs (AMD EPYC).", "Together these used 11 vCPU-hours.", "Of these, the runs added for a random alloy's supercell (methods run: r²SCAN+rVV10, a learned potential, HSE06, PBEsol+U) used 11 vCPU-hours.", "A calculation may also rest on runs that weren't added for it.", "Its runs, timed or not, include those on its pure end members."]}}